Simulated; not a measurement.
{"formula": "MgAmSi2O6", "space_group": "C2/c", "property": "altermagnetism and spin splitting", "method": {"name": "r²SCAN", "program": "dft", "known_error": "Its classing of a given order agreed with a second analysis for all 137 antiferromagnets in our tests, so it is as sure as the calculated order and structure."}, "notes": ["These values belong to the calculated collinear order, which may well not be the real one, and another order would have others.", "In the calculated order, spins are opposed in all of the Am–Am pairs at 4.44 Å and in none at 5.09 Å. The real crystal's pattern can be another.", "The values leave out spin–orbit coupling.", "The remaining notes are on the crystal's structure and ground state.", "Nearly all the compounds of Am from which the hull is built are copies of like elements' compounds, so a missing competing phase is likelier than usual.", "A partly filled 5f shell has several states in r²SCAN, and a calculation can end in one that is up to 0.1 eV per atom above the lowest, with another gap and another ranking of the magnetic orders. In our tests against measurement, r²SCAN bound trivalent americium too weakly, by about 0.8 eV for each Am atom, and tetravalent by 0.4. So it can make americium divalent where it really isn't.", "The moments on americium are the spins alone, without the orbital moment. In trivalent americium, the usual kind, the orbital moment cancels the spin, so americium may really have no moment.", "r²SCAN puts the filled 5f levels of americium too high and the empty ones too low, so the real gap may be much wider than r²SCAN's, as it was by 1.5 to 2 eV in our tests of three dioxides.", "The ground state's band edges weren't searched for again with spin–orbit coupling, so its gap with that may be too wide. The ground state's two gaps alone don't show whether spin–orbit coupling has inverted the bands.", "With spin–orbit coupling a gap in r²SCAN is usually too narrow, unless the bands are inverted, so it needn't be nearer the real one than the gap without.", "r²SCAN can choose the wrong magnetic order, or give one to a crystal that really has none."], "caution": "The crystal's structure or ground state is in some doubt; see the notes after the results.", "structure": {"cell": {"a": 9.877, "b": 9.21, "c": 5.312, "beta": 104.71}, "sites": [["Mg", "4e", 0, 0.0927, 0.25], ["Am", "4e", 0, 0.6934, 0.25], ["Si", "8f", 0.2191, 0.4087, 0.2887], ["O", "8f", 0.1133, 0.0792, 0.6346], ["O", "8f", 0.1456, 0.2551, 0.2125], ["O", "8f", 0.1576, 0.4861, 0.5224]], "relaxed_in": "r²SCAN", "starting_structure": "a guess, made by putting other elements into another crystal's structure, with its cell estimated from like compounds, by learned potentials and a fit to DFT's volumes"}, "values": {"is_altermagnet": false, "largest_spin_moment_within_a_sphere_μB": 6.3}, "ground_state": {"method": "r²SCAN", "program": "dft", "energy_above_hull_meV_per_atom": 28, "magnetic_order": "antiferromagnetic", "kind_of_order_is_decided_in_this_method": false}, "notes_on_the_results": {"notes": ["It isn't an altermagnet, since a translation takes one spin's atoms to the other's, which makes the two spins' bands the same at every k-point. None of the orders that were searched is one.", "The remaining notes are on the crystal's structure and ground state.", "The magnetic order is undecided, since the lowest states are too close to rank with confidence.", "The gap depends on the order: in r²SCAN and on the same k-points, another state, with a net moment of 7.0 μB per formula unit, has a gap that is 0.16 eV narrower."]}}